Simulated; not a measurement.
{"formula": "C15H13N5O2", "space_group": "Pc", "property": "electric field gradients and quadrupole couplings", "method": {"name": "r²SCAN+rVV10", "program": "dft", "known_error": "In our tests on 74 crystals, 83 quadrupole couplings of various elements lay typically 10% from the measured ones, and within 25% four times in five, though small ones can be far off."}, "notes": ["The gradients are for atoms at rest. Vzz is the tensor's principal value of largest size. A coupling is the size of eQVzz/h, for the isotope's tabulated quadrupole moment Q (Stone, IAEA, INDC(NDS)-0833, 2021). A site's number counts its element's sites in the structure's order.", "Our tests had no ²H, and no ¹⁴N in a molecule. Where water or a CH₃, NH₃ or NH₄ group turns, a measured coupling is an average, and can be far smaller.", "The remaining notes are on the crystal's structure and ground state.", "In a crystal of molecules, the gap in r²SCAN+rVV10 was typically 35 to 45% narrower than by G₀W₀ in our tests."], "caution": "Some of these results are doubtful; see the notes after them.", "structure": {"cell": {"a": 10.338, "b": 4.401, "c": 15.752, "beta": 106.68}, "sites": [["C", "2a", 0, 0.0106, 0], ["C", "2a", 0.0002, 0.1162, 0.1505], ["C", "2a", 0.055, 0.1588, 0.0807], ["C", "2a", 0.1849, 0.4641, 0.398], ["C", "2a", 0.1904, 0.3791, 0.8209], ["C", "2a", 0.2844, 0.2633, 0.4414], ["C", "2a", 0.2952, 0.417, 0.7837], ["C", "2a", 0.39, 0.2188, 0.4038], ["C", "2a", 0.3948, 0.3766, 0.3272], ["C", "2a", 0.5167, 0.2061, 0.159], ["C", "2a", 0.5733, 0.3734, 0.2466], ["C", "2a", 0.7259, 0.4465, 0.5481], ["C", "2a", 0.8347, 0.2322, 0.5601], ["C", "2a", 0.8914, 0.1823, 0.4904], ["C", "2a", 0.8905, 0.0779, 0.6411], ["H", "2a", 0.0422, 0.0431, 0.9453], ["H", "2a", 0.0408, 0.234, 0.2129], ["H", "2a", 0.1407, 0.31, 0.0893], ["H", "2a", 0.0994, 0.5017, 0.4235], ["H", "2a", 0.1093, 0.2236, 0.7901], ["H", "2a", 0.2822, 0.1442, 0.5011], ["H", "2a", 0.3006, 0.2915, 0.7256], ["H", "2a", 0.5432, 0.1767, 0.0336], ["H", "2a", 0.5572, 0.3825, 0.7363], ["H", "2a", 0.6816, 0.3301, 0.2718], ["H", "2a", 0.693, 0.4317, 0.9851], ["H", "2a", 0.7667, 0.2658, 0.6922], ["H", "2a", 0.8485, 0.3016, 0.4285], ["O", "2a", 0.4298, 0.0087, 0.1483], ["O", "2a", 0.841, 0.1156, 0.7108], ["N", "2a", 0.4999, 0.0309, 0.4282], ["N", "2a", 0.5108, 0.2756, 0.3124], ["N", "2a", 0.571, 0.0652, 0.3731], ["N", "2a", 0.5715, 0.2884, 0.0944], ["N", "2a", 0.671, 0.5011, 0.1107]], "relaxed_in": "r²SCAN+rVV10", "starting_structure": "a measured one from the Crystallography Open Database"}, "values": {"sites": {"C1": {"Vzz_1e21_V_per_m2": 2.31, "asymmetry": 0.12}, "C2": {"Vzz_1e21_V_per_m2": 2.06, "asymmetry": 0.3}, "C3": {"Vzz_1e21_V_per_m2": 3.3, "asymmetry": 0.08}, "C4": {"Vzz_1e21_V_per_m2": 2.72, "asymmetry": 0.11}, "C5": {"Vzz_1e21_V_per_m2": 3.06, "asymmetry": 0.06}, "C6": {"Vzz_1e21_V_per_m2": 2.99, "asymmetry": 0.28}, "C7": {"Vzz_1e21_V_per_m2": 2.26, "asymmetry": 0.53}, "C8": {"Vzz_1e21_V_per_m2": -2.1, "asymmetry": 0.41}, "C9": {"Vzz_1e21_V_per_m2": -2.74, "asymmetry": 0.04}, "C10": {"Vzz_1e21_V_per_m2": 3.23, "asymmetry": 0.47}, "C11": {"Vzz_1e21_V_per_m2": 3.32, "asymmetry": 0.31}, "C12": {"Vzz_1e21_V_per_m2": 2.61, "asymmetry": 0.47}, "C13": {"Vzz_1e21_V_per_m2": 1.43, "asymmetry": 0.68}, "C14": {"Vzz_1e21_V_per_m2": 2.98, "asymmetry": 0.3}, "C15": {"Vzz_1e21_V_per_m2": -3.46, "asymmetry": 0.08}, "H1": {"Vzz_1e21_V_per_m2": 2.93, "asymmetry": 0.07, "isotope": "2H", "quadrupole_coupling_size_MHz": 0.202, "highest_NQR_line_MHz": 0.155}, "H2": {"Vzz_1e21_V_per_m2": 2.87, "asymmetry": 0.07, "isotope": "2H", "quadrupole_coupling_size_MHz": 0.198, "highest_NQR_line_MHz": 0.152}, "H3": {"Vzz_1e21_V_per_m2": 2.87, "asymmetry": 0.06, "isotope": "2H", "quadrupole_coupling_size_MHz": 0.198, "highest_NQR_line_MHz": 0.152}, "H4": {"Vzz_1e21_V_per_m2": 2.89, "asymmetry": 0.06, "isotope": "2H", "quadrupole_coupling_size_MHz": 0.199, "highest_NQR_line_MHz": 0.153}, "H5": {"Vzz_1e21_V_per_m2": 2.87, "asymmetry": 0.06, "isotope": "2H", "quadrupole_coupling_size_MHz": 0.199, "highest_NQR_line_MHz": 0.152}, "H6": {"Vzz_1e21_V_per_m2": 2.81, "asymmetry": 0.05, "isotope": "2H", "quadrupole_coupling_size_MHz": 0.194, "highest_NQR_line_MHz": 0.148}, "H7": {"Vzz_1e21_V_per_m2": 2.78, "asymmetry": 0.07, "isotope": "2H", "quadrupole_coupling_size_MHz": 0.192, "highest_NQR_line_MHz": 0.148}, "H8": {"Vzz_1e21_V_per_m2": 2.38, "asymmetry": 0.26, "isotope": "2H", "quadrupole_coupling_size_MHz": 0.164, "highest_NQR_line_MHz": 0.134}, "H9": {"Vzz_1e21_V_per_m2": 2.62, "asymmetry": 0.09, "isotope": "2H", "quadrupole_coupling_size_MHz": 0.181, "highest_NQR_line_MHz": 0.14}, "H10": {"Vzz_1e21_V_per_m2": 2.69, "asymmetry": 0.08, "isotope": "2H", "quadrupole_coupling_size_MHz": 0.186, "highest_NQR_line_MHz": 0.143}, "H11": {"Vzz_1e21_V_per_m2": 2.64, "asymmetry": 0.09, "isotope": "2H", "quadrupole_coupling_size_MHz": 0.182, "highest_NQR_line_MHz": 0.141}, "H12": {"Vzz_1e21_V_per_m2": 2.92, "asymmetry": 0.2, "isotope": "2H", "quadrupole_coupling_size_MHz": 0.202, "highest_NQR_line_MHz": 0.162}, "H13": {"Vzz_1e21_V_per_m2": 2.9, "asymmetry": 0.07, "isotope": "2H", "quadrupole_coupling_size_MHz": 0.2, "highest_NQR_line_MHz": 0.154}, "O1": {"Vzz_1e21_V_per_m2": -14.8, "asymmetry": 0.22, "isotope": "17O", "quadrupole_coupling_size_MHz": 9.15, "highest_NQR_line_MHz": 2.72}, "O2": {"Vzz_1e21_V_per_m2": 13.9, "asymmetry": 0.58, "isotope": "17O", "quadrupole_coupling_size_MHz": 8.58, "highest_NQR_line_MHz": 2.43}, "N1": {"Vzz_1e21_V_per_m2": -8.11, "asymmetry": 0.42, "Vzz_axis": "at 66° to its shortest bond (to N)", "isotope": "14N", "quadrupole_coupling_size_MHz": 4.01, "highest_NQR_line_MHz": 3.43}, "N2": {"Vzz_1e21_V_per_m2": -6.97, "asymmetry": 0.41, "Vzz_axis": "at 89° to its shortest bond (to N)", "isotope": "14N", "quadrupole_coupling_size_MHz": 3.44, "highest_NQR_line_MHz": 2.94}, "N3": {"Vzz_1e21_V_per_m2": -9.08, "asymmetry": 0.66, "Vzz_axis": "at 46° to its shortest bond (to N)", "isotope": "14N", "quadrupole_coupling_size_MHz": 4.49, "highest_NQR_line_MHz": 4.1}, "N4": {"Vzz_1e21_V_per_m2": -8.12, "asymmetry": 0.83, "Vzz_axis": "at 88° to the line to its nearest atom, an H", "isotope": "14N", "quadrupole_coupling_size_MHz": 4.01, "highest_NQR_line_MHz": 3.84}, "N5": {"Vzz_1e21_V_per_m2": -9.11, "asymmetry": 0.62, "Vzz_axis": "at 42° to its shortest bond (to C)", "isotope": "14N", "quadrupole_coupling_size_MHz": 4.5, "highest_NQR_line_MHz": 4.07}}}, "ground_state": {"method": "r²SCAN+rVV10", "program": "dft", "energy_above_hull_meV_per_atom": 262, "magnetic_order": "none"}, "notes_on_the_results": {"notes": ["By Löwdin's projections, N3's p orbital along the axis of Vzz holds 1.47 electrons, and the two across it 1.06 each on average; N4's p orbital along the axis of Vzz holds 1.57 electrons, and the two across it 1.18 each on average; N5's p orbital along the axis of Vzz holds 1.53 electrons, and the two across it 1.14 each on average. These counts move charge from anions to cations, so they compare only between sites with like neighbours, and to about 0.03 electron. In our tests such counts followed large changes of a gradient, but not always those of about 10%.", "Where the asymmetry is near 1, Vzz's sign and axis say little.", "The remaining notes are on the crystal's structure and ground state.", "Its volume ends 5% smaller than in the measured structure from which it began. The calculation leaves out thermal and zero-point expansion."]}, "run_times": {"this_property": ["r²SCAN+rVV10 single point with electric field gradients (70 atoms, 60 k-points): 38 s on 16 vCPUs (AMD EPYC).", "r²SCAN+rVV10 single point (70 atoms, 60 k-points): 42 s on 16 vCPUs (AMD EPYC).", "Together these used 21 vCPU-minutes."]}}